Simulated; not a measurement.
{"formula": "V3S", "space_group": "P4_2/nbc", "property": "Bader charges", "method": {"name": "r²SCAN, with Bader's analysis of the density", "program": "our DFT code", "known_error": "In our tests on over 100 crystals, our DFT code's and VASP's mean charges of an element differed by 0.01 e in the median, and by about 0.3 e at most, in perchlorates, where our DFT code's match a calculation with all the electrons."}, "notes": ["Sites are numbered by element in the order of the structure's list, and are given only where an element's atoms differ by 0.05 e or more.", "A Bader charge is not an oxidation state: in a salt it's usually smaller, and in an alloy it also counts how the atoms share the space.", "Our own script averages the atoms' charges, and gives any maximum of the density on a bond between two like atoms of a non-metal or metalloid to those atoms.", "Electrons between the atoms, as in an electride, count as an atom's unless the density has a maximum there."], "structure": {"origin_choice": 2, "cell": {"a": 9.276, "c": 4.625}, "sites": [["V", "8h", 0.6026, 0.25, 0], ["V", "8j", 0.0471, 0.0471, 0.25], ["V", "8j", 0.6603, 0.6603, 0.25], ["S", "8i", 0.5409, 0.25, 0.5]], "relaxed_in": "r²SCAN", "starting_structure": "a calculated one from the Materials Project"}, "values": {"mean_charges_e": {"V": 0.57, "S": -1.7}, "charges_of_unlike_sites_e": {"V1": 0.74, "V2": 0.47, "V3": 0.49}, "mean_basin_volumes_Å3": {"V": 11.3, "S": 16.0}}, "ground_state": {"method": "r²SCAN", "program": "our DFT code", "energy_above_hull_meV_per_atom": 32, "magnetic_order": "none"}, "run_times": {"this_property": ["Our DFT code, r²SCAN single point with Bader charges (32 atoms, 216 k-points): 73 s on 16 vCPUs (AMD EPYC)."]}}